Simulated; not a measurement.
{"formula": "Ra2PbTeO6", "space_group": "Fm-3m", "property": "spin–orbit splittings at the band edges", "method": {"name": "r²SCAN with spin–orbit coupling", "program": "dft", "known_error": "In our tests on 11 semiconductors with no atom heavier than tellurium, r²SCAN's split-off energies were typically 5% under the measured ones (in Carrier and Wei, arXiv:cond-mat/0403409), while its gaps are usually too narrow, and its spin splittings have had only one test against measurement (Sakano et al., arXiv:1205.3005)."}, "notes": ["The bands, and so the gap, were made self-consistent with spin–orbit coupling, with no atom moved.", "The crystal has an inversion, which with time reversal keeps every level twofold, so no band's spins are split.", "The remaining notes are on the crystal's structure and ground state.", "Nearly all the compounds of Ra from which the hull is built are copies of like elements' compounds, so a missing competing phase is likelier than usual.", "The gap in r²SCAN is typically 20 to 30% too narrow, by our tests.", "With spin–orbit coupling a gap in r²SCAN is usually too narrow, so it needn't be nearer the real one than the gap without."], "structure": {"cell": {"a": 8.754}, "sites": [["Ra", "8c", 0.25, 0.25, 0.25], ["Pb", "4a", 0, 0, 0], ["Te", "4b", 0.5, 0.5, 0.5], ["O", "24e", 0.278, 0, 0]], "relaxed_in": "r²SCAN", "starting_structure": "a guess, made by putting other elements into another crystal's structure, with its cell estimated from like compounds, by learned potentials and a fit to DFT's volumes"}, "values": {"r²SCAN_gap_without_the_coupling_eV": 2.26, "r²SCAN_gap_with_the_coupling_eV": 2.1, "valence_top_at": "X", "conduction_bottom_at": "L", "valence_spin_splitting_meV": 0, "valence_spin_splitting_coefficient_α_eV_Å": 0, "conduction_spin_splitting_meV": 0, "conduction_spin_splitting_coefficient_α_eV_Å": 0}, "ground_state": {"method": "r²SCAN", "program": "dft", "energy_above_hull_meV_per_atom": 0, "magnetic_order": "none"}, "notes_on_the_results": {"notes": ["Without the coupling, neither edge is a threefold level that lies clear of the other bands, so no split-off energy is given."]}, "run_times": {"this_property": ["r²SCAN+SOC single point with band energies (10 atoms, 4×4×4 k-mesh, with a search for the band edges over many further k-points): 43 s on 16 vCPUs (AMD EPYC)."]}}